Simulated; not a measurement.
{"formula": "C6H4BrNO2Pb", "space_group": "C2/c", "property": "band gap under pressure", "method": {"name": "r²SCAN+rVV10, from cells of slightly less and more volume with the shape and atoms relaxed, at 0 K", "program": "dft", "known_error": "In our tests of r²SCAN on nine mostly stiff crystals without moments, the gap's dE/d ln V was on average 1.0 eV from the measured one and its dE/dP 7 meV per GPa, though a soft crystal's error per GPa can be many times that."}, "notes": ["The slopes leave out spin–orbit coupling, which can change them.", "The remaining notes are on the crystal's structure and ground state.", "The gap in r²SCAN+rVV10 is typically 20 to 30% too narrow, by our tests."], "caution": "Some of these results are doubtful; see the notes after them.", "values": {"gap_slope_with_pressure_meV_per_GPa": -76.2, "gap_slope_with_log_volume_eV": 1.11, "least_direct_gap_slope_with_log_volume_eV": 0.92, "hydrostatic_bulk_modulus_GPa": 14.6}, "structure": {"cell": {"a": 11.644, "b": 17.179, "c": 7.674, "beta": 92.7}, "sites": [["N", "8f", 0.1941, 0.159, 0.2968], ["H", "8f", 0.0195, 0.1887, 0.9316], ["H", "8f", 0.0927, 0.0839, 0.4347], ["H", "8f", 0.1839, 0.354, 0.2967], ["H", "8f", 0.2158, 0.2568, 0.8327], ["Pb", "8f", 0.1813, 0.4473, 0.816], ["C", "8f", 0.0118, 0.3466, 0.5261], ["C", "8f", 0.0478, 0.2034, 0.4815], ["C", "8f", 0.0743, 0.2804, 0.4449], ["C", "8f", 0.11, 0.1445, 0.4064], ["C", "8f", 0.1603, 0.2952, 0.3303], ["C", "8f", 0.2171, 0.2334, 0.2576], ["O", "8f", 0.0594, 0.4126, 0.534], ["O", "8f", 0.0861, 0.3318, 0.9183], ["Br", "8f", 0.1602, 0.0614, 0.8815]], "relaxed_in": "r²SCAN+rVV10", "starting_structure": "a measured one from the Crystallography Open Database"}, "ground_state": {"method": "r²SCAN+rVV10", "program": "dft", "energy_above_hull_meV_per_atom": 196, "band_gap_eV": 2.93, "band_gap_with_spin_orbit_eV": 2.88, "magnetic_order": "none"}, "notes_on_the_results": {"notes": ["With 2% less and more volume (steps of 0.02 in ln V), and the shape and atoms relaxed, the pressure changes by +0.32 and −0.26 GPa, which is a bulk modulus of 14.6 GPa. Each 1% of volume changes a by 0.35%, b by 0.20% and c by 0.44%, and the angles too.", "The r²SCAN+rVV10 gap changes by −25 meV when squeezed and by +19 meV when stretched, so dE/d ln V is 1.11 eV and dE/dP is −76.2 meV per GPa.", "The least direct gap changes by −22 meV when squeezed and by +15 meV when stretched, so its dE/d ln V is 0.92 eV and its dE/dP is −62.8 meV per GPa.", "A slope of under 1 eV in the volume is within the method's error, so even its sign is unsure."]}, "run_times": {"this_property": ["r²SCAN+rVV10 relaxation in a fixed cell, 9 runs (60 atoms, 64 k-points): from 52 s (1 step) to 4.0 min (8 steps) on 16 vCPUs (Intel Xeon), summing to 18 min.", "r²SCAN+rVV10 single point with band energies, 3 runs (60 atoms, 12 k-points, bands at 32 k-points): 18 to 52 s each on 16 vCPUs, summing to 98 s.", "Together these used 5.2 vCPU-hours."]}}